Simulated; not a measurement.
{"formula": "CaSn2O5", "space_group": "P-1", "property": "Mössbauer parameters", "of": {"nucleus": "119Sn"}, "method": {"name": "r²SCAN", "program": "dft", "known_error": "In our tests its isomer shifts missed 27 measured ones by 0.12 mm/s on average, and its splittings were typically a quarter off, and too large for tin(II)."}, "notes": ["The parameters are for atoms at rest. Velocities are for the γ ray of 23.87 keV. The splitting has the sign of eQVzz, for the excited level's tabulated quadrupole moment Q of −132 mb (Stone, IAEA, INDC(NDS)-0833, 2021). A site's number counts its element's sites in the structure's order.", "The isomer shift is against CaSnO₃ or SnO₂, from the density at the nucleus by a straight line that is fitted to the measured shifts of 27 sites. How well it ranks similar crystals hasn't been tested.", "Spin–orbit coupling is left out, which can move the gradients at and beside Sn. In our tests it moved some heavy elements' by next to nothing, and Bi's in Bi₂Se₃ by over half.", "Where the asymmetry is near 1, the signs and Vzz's axis say little.", "The remaining notes are on the crystal's structure and ground state.", "The gap of an oxide of Zn, Cd, In or tetravalent Sn in r²SCAN is often half the real one."], "caution": "The crystal's structure or ground state is in some doubt; see the notes after the results.", "structure": {"cell": {"a": 5.417, "b": 6.108, "c": 7.461, "alpha": 108.29, "beta": 92.13, "gamma": 114.24}, "sites": [["Ca", "2i", 0.3464, 0.7024, 0.2499], ["Sn", "1a", 0, 0, 0], ["Sn", "1b", 0, 0, 0.5], ["Sn", "2i", 0.3706, 0.7363, 0.7628], ["O", "2i", 0.0256, 0.669, 0.871], ["O", "2i", 0.2032, 0.0309, 0.2626], ["O", "2i", 0.263, 0.8581, 0.5656], ["O", "2i", 0.3036, 0.371, 0.6477], ["O", "2i", 0.407, 0.1786, 0.9767]], "relaxed_in": "r²SCAN", "starting_structure": "a guess, made by putting other elements into another crystal's structure, and relaxing or resizing it with learned potentials"}, "values": {"sites": {"Sn1": {"isomer_shift_mm_per_s": 0.14, "quadrupole_splitting_mm_per_s": -1.11, "Vzz_1e21_V_per_m2": 12.2, "asymmetry": 0.81, "Vzz_axis": "at 87° to its shortest bond (to O)"}, "Sn2": {"isomer_shift_mm_per_s": 0.09, "quadrupole_splitting_mm_per_s": -0.55, "Vzz_1e21_V_per_m2": 6.43, "asymmetry": 0.39, "Vzz_axis": "at 86° to its shortest bond (to O)"}, "Sn3": {"isomer_shift_mm_per_s": 0.27, "quadrupole_splitting_mm_per_s": 0.65, "Vzz_1e21_V_per_m2": -7.26, "asymmetry": 0.69, "Vzz_axis": "towards a neighbouring O"}}, "mean_isomer_shift_mm_per_s": 0.19}, "ground_state": {"method": "r²SCAN", "program": "dft", "energy_above_hull_meV_per_atom": 68, "magnetic_order": "none"}, "notes_on_the_results": {"notes": ["By Löwdin's projections, Sn1's valence shell holds 0.81 s and 1.47 p electrons, of which the p orbital along the axis of Vzz holds 0.48 electrons, and the two across it 0.50 each on average; Sn2's valence shell holds 0.81 s and 1.46 p electrons, of which the p orbital along the axis of Vzz holds 0.48 electrons, and the two across it 0.49 each on average; Sn3's valence shell holds 0.83 s and 1.46 p electrons, of which the p orbital along the axis of Vzz holds 0.50 electrons, and the two across it 0.48 each on average. These counts move charge from anions to cations, so they compare only between sites with like neighbours, and to about 0.03 electron. In our tests an imbalance of under 0.2 electron followed the gradient poorly. In a few test crystals an s electron was worth about +3.6 mm/s of shift, and a p electron −0.4.", "The remaining notes are on the crystal's structure and ground state.", "Learned potentials relaxed some other structures of this formula and put them higher, and DFT didn't calculate them, so one may still be lower."]}, "run_times": {"this_property": ["r²SCAN single point with electric field gradients (16 atoms, 192 k-points): 9 s on 16 vCPUs (AMD EPYC).", "r²SCAN single point (16 atoms, 192 k-points): 14 s on 16 vCPUs (AMD EPYC).", "Together these used 6.1 vCPU-minutes."]}}